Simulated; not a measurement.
{"formula": "RuOF", "space_group": "P4_2/m", "property": "dielectric response", "method": {"name": "r²SCAN finite displacements for the vibrations and the Born charges, by forces and Berry phases, and HSE06 perturbation theory for the electronic permittivity, at 0 K, in its magnetic order", "program": "dft", "known_error": "In our tests of this method on magnetic insulators in which HSE06 gave a value, most of them with a U, the electronic permittivity was typically 5% from the measured one (12 crystals, whose mean errors reached 10%), and the static one typically 7% (15, many measured at room temperature, whose mean errors reached 21%), but no tested crystal had a moment on a 4d or 5d metal."}, "notes": ["Perturbation theory here doesn't take r²SCAN with spin, so the electronic permittivity is HSE06's, on the same structure.", "The indices and the reflectance, at normal incidence, hold well below the gap and above the vibrations, and the polarisability is by Clausius and Mossotti's relation. A single permittivity is a mean over directions, and the single index and the reflectance follow from the mean electronic permittivity. The principal indices are listed lowest first, and the birefringence is their spread.", "Tensors have x along a and y in the plane of a and b, and a Born tensor is that of the atom at its site's listed position, with a row for each direction of the field.", "The listed frequencies are harmonic, at Γ and transverse, with each degenerate set given once. Stability away from Γ wasn't calculated.", "The remaining notes are on the crystal's structure and ground state.", "r²SCAN can choose the wrong magnetic order, or give one to a crystal that really has none."], "caution": "Some of these results are doubtful; see the notes after them.", "values": {"static_permittivity": 9.61, "electronic_permittivity": 6.37, "ionic_permittivity": 3.24, "refractive_index": 2.52, "principal_refractive_indices": [2.314, 2.314, 2.897], "birefringence": 0.583, "reflectance_below_the_gap": 0.187, "electronic_polarisability_Å3_per_formula_unit": 5.3, "static_permittivity_tensor": [[8.64, 0, 0], [0, 8.64, 0], [0, 0, 11.6]], "electronic_permittivity_tensor": [[5.36, 0, 0], [0, 5.36, 0], [0, 0, 8.39]], "born_charges_e": [{"site": "Ru", "mean": 2.8, "tensor": [[1.46, -0.07, 0], [0, 3.06, 0], [0, 0, 3.87]]}, {"site": "O", "mean": -1.11, "tensor": [[-0.56, -0.01, 0], [0.16, -0.12, 0], [0, 0, -2.64]]}, {"site": "F", "mean": -1.69, "tensor": [[-0.35, 0.11, 0], [-0.13, -3.48, 0], [0, 0, -1.23]]}], "infrared_active_frequencies_cm-1": [171, 283, 343, 366, 425, 546, 757], "permittivity_that_each_adds": [0.02, 0.08, 0.28, 0.0, 1.79, 1.06, 0.01], "other_optical_frequencies_cm-1": [83, 92, 102, 136, 198, 202, 230, 289, 359, 361, 371, 417, 427, 428, 590, 594, 754, 759], "highest_polar_longitudinal_frequency_cm-1": 758}, "structure": {"cell": {"a": 6.662, "c": 3.118}, "sites": [["Ru", "4j", 0.2281, 0.2352, 0], ["O", "4j", 0.244, 0.9524, 0], ["F", "4j", 0.247, 0.5524, 0]], "relaxed_in": "r²SCAN", "starting_structure": "a calculated one from the Alexandria database"}, "ground_state": {"method": "r²SCAN", "program": "dft", "energy_above_hull_meV_per_atom": 72, "magnetic_order": "antiferromagnetic"}, "notes_on_the_results": {"notes": ["Of the 3.24 that the ions add to the mean permittivity, 1.79 comes from the vibration at 425 cm⁻¹ (kinetic energy 91% F), 1.06 from that at 546 cm⁻¹ (65% O, 22% Ru and 13% F) and 0.28 from that at 343 cm⁻¹ (69% O and 24% Ru). The polar vibrations' mean frequency, weighted by what each adds and taken over inverse squares, is 445 cm⁻¹. That leaves out those under 343 cm⁻¹, which together add only 0.10.", "The lowest optical vibration's kinetic energy is 37% Ru, 36% F and 27% O, and the highest one's 94% O.", "Where the gap without exact exchange is narrow or closed, as it is here, HSE06's electronic permittivity can be far off.", "Whether it has a gap depends on its magnetic state, since it is a metal in at least one other that was tried.", "The structure's symmetry forbids piezoelectricity.", "For comparison, the crystal was relaxed again and calculated wholly in PBEsol, with a U of 3.5 eV on Ru. Its volume there is 0.5% smaller. Its gap on the k-mesh is then 1.13 eV. That gives a mean electronic permittivity of 7.55 and a static one of 11.0, with the lowest vibration at 82 cm⁻¹. That relaxation, and any run in PBEsol with phonons or Berry phases, count in this record's times, but not in its values.", "The remaining notes are on the crystal's structure and ground state.", "Without a U, the gap in r²SCAN of a compound with moments on an open d shell can be several times too narrow.", "The ground state leaves out spin–orbit coupling, which is strong on Ru, and can change or remove the moments, and with them the order and any gap."]}, "run_times": {"this_property": ["r²SCAN finite-difference Γ-point phonons with their ground state (24 atoms, 144 k-points, spin-polarised): 10 min on 16 vCPUs (Intel Xeon).", "r²SCAN single point with Berry-phase polarisation, 13 runs (24 atoms, 192 k-points, spin-polarised): 16 s to 3.4 min each on 16 vCPUs, summing to 18 min.", "HSE06 single point (24 atoms, 32 k-points, spin-polarised): 40 s on 16 vCPUs (Intel Xeon).", "HSE06 DFPT permittivity and Born charges with their ground state (24 atoms, 32 k-points, further k-points of its own for the field's response, spin-polarised): 15 min on 32 vCPUs (Intel Xeon).", "PBEsol+U single point, 4 runs (24 atoms, spin-polarised): from 8 s (16 k-points, light settings) to 18 s (32 k-points) on 4 vCPUs (Intel Xeon), summing to 47 s.", "PBEsol+U single point (24 atoms, 144 k-points, spin-polarised): 13 s on 16 vCPUs (AMD EPYC).", "PBEsol+U search for the lowest filling of the orbitals, 2 runs (24 atoms, 12 k-points, spin-polarised, light settings): 9 s to 1.8 min each on 4 vCPUs (Intel Xeon).", "PBEsol+U relaxation (24 atoms, 32 k-points, spin-polarised, 6 steps): 10 s on 16 vCPUs (Intel Xeon).", "PBEsol+U single point with band energies, 2 runs (24 atoms, 144 k-points, spin-polarised): 14 s (bands at 51 k-points) and 16 s (bands at 47 k-points) on 16 vCPUs.", "PBEsol+U DFPT Γ-point phonons, permittivity and Born charges with their ground state (24 atoms, 80 k-points, further k-points of its own for the field's response, spin-polarised): 4.8 min on 16 vCPUs (Intel Xeon).", "Together these used 17 vCPU-hours."]}}